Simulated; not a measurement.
{"what": "The least recoil energy that knocks Hf(OH) off a surface, as in sputtering and in the ion step of plasma atomic layer etching", "surface": "amorphous HfO₂ with 6.7 OH per nm²", "kick": "It's given to the group Hf(OH), led by its Hf, along the outward normal. All its atoms get the same velocity, whereas a real collision usually hits one. Of a recoil of the Hf alone, only 91% would be the motion of the group as a whole, so its threshold could be quite different.", "series": "Other records change the material, its ending, the modifier, its coverage, the kicked atoms or the angle.", "method": "Born–Oppenheimer molecular dynamics in plane-wave PAW DFT, with r²SCAN in VASP, a cutoff of 400 eV and no dipole correction. It has Γ alone, Gaussian smearing of 0.08 eV, whose free energy it follows, and the PAW files H, Hf_pv and O.", "search": "The kicked atoms are given one common velocity, and the rest start still, at 0 K. Velocity Verlet moves them on VASP's forces, with no thermostat and a time step that keeps each move under about 0.1 Å. As bonds stretch, the electrons are solved again from spin-polarised starts, and a lower state is taken. A trial near the threshold then goes back to about where that state became the lower. The energy that it still gains is added to the outward motion of the kicked atoms and their ligands. A trial ends once the leading atom has turned back, or has come clear, with whatever it carries, by 2.5 Å more than the covalent radii's sum and at least 4 Å, or by 0.8 Å less once it's over the whole slab and pulled by under 0.2 eV/Å. One that does neither in 1.6 ps or 700 steps, or that nears the slab's next image, counts as not leaving. One that is clear counts as leaving if it has energy to spare. That is its kinetic energy along the normal, less the binding that remains and the numerical drift of the total energy, of which a hot molecule, or one with atoms that weren't kicked, is charged only its rise's share. The binding comes from the slab and the fragment calculated apart, each neutral and as it stands. Kicks are tried until one that takes it off and one that doesn't lie within 6%. That assumes that a stronger kick never does less, which can fail where the atom runs into others or can take them with it. Where that seemed likely, a weaker kick was tried too.", "limits": "This is one site and one direction, and counts only the first flight. What leaves is taken to be neutral, and the electrons stay in their lowest state that was found. Their total spin is free to change, which a real flight may be too quick for, and would then cost more. There are no vibrations, which would spread the threshold, and no spin–orbit coupling, which would lower it for a heavy open-shell atom. It isn't the ion energy at which sputtering begins, since an ion passes on only part of its energy, and that has to be turned outwards.", "check_against_measurements": "Three thresholds in r²SCAN were checked against electron-beam damage. A threshold's largest part is the energy to free an atom, which was checked by 24 elements' cohesive energies, without zero-point or spin–orbit terms. In r²SCAN those are a mean of 0.36 eV (6%) off, and the differences between elements 0.51 eV (25%), of which 94% have the right sign. The three thresholds meet the marks that were set beforehand, and those differences miss theirs, of 20%. Neither check has a surface of this sort, so it's unchecked.", "slab": "Hf₂₈H₁₄O₆₃, over 119 Å². The slab was cut from a glass that the learned potential PET-MAD-S 1.6 quenched from the melt, and that r²SCAN+rVV10 relaxed to zero stress. Its lower part is held, and carries three split water molecules. That potential placed the water, and annealed the slab, and r²SCAN+rVV10 then chose among several forms. This is one patch of 1.2 nm² of one glass, whose sites differ from each other and from other patches'. Its lattice is r²SCAN+rVV10's, from our DFT code. Its free atoms were relaxed in r²SCAN in VASP, to a largest force of 0.03 eV/Å.", "threshold_in_r²SCAN": {"eV": 16.1, "between_eV": [15.64, 16.5], "found": "as the middle of those two kicks, to within 2.7%", "the_Hf_leaves_just_above_it_as": "HfO(OH)₂"}, "the_kicked_atoms": {"about": "In r²SCAN, before the kick. Bonds are judged by distance, up to 1.25 times the covalent radii's sum, but none is counted between a compound's cations, and only one for an H on a non-metal. Bader's charges scatter by about 0.1 e between like atoms.", "kicked_mass_Da": 195.5, "depth_of_the_Hf_under_the_highest_atom_Å": 3.64, "bonds_to_the_rest_Å": {"Hf–O": [2.03, 2.05, 2.12, 2.21, 2.25]}, "bonds_within_the_group_Å": {"Hf–O": [1.99], "O–H": [0.97]}, "in_the_way": "Going straight, a kicked Hf would pass 2.31 Å from H 103. They're 4.32 Å apart at rest, and their covalent radii sum to 2.06.", "Bader_charges_e": {"the_kicked_Hf": 2.62, "the_whole_group": 1.96, "mean_of_the_atoms_that_hold_it": {"O": -1.31}}, "the_slab's_gap_on_these_k_points_eV": 4.29}, "frozen_removal_energy": {"about": "The energy to take the kicked atoms far away with every atom frozen, theirs and the slab's, as single points on the r²SCAN structure. The slab and the free atoms are each neutral, and each the lowest that a few starting spins led to. The other methods start from r²SCAN's electronic states, and only rVV10 has long-range dispersion. Nothing relaxes, so it's more than a desorption energy.", "eV": {"r²SCAN": 19.89, "r²SCAN+rVV10": 20.29, "PBEsol": 19.57, "RPBE": 17.47, "HSE06": 19.91}, "the_methods": "agree that it costs energy", "spread_eV": 2.82, "spread_%_of_r²SCAN's": 14.2, "moments_in_r²SCAN_μB": {"free Hf(OH)": 1, "the slab that is left": 3.0}}, "trials_in_r²SCAN": [{"kick_eV": 13.29, "outcome": "the Hf turned back", "after_fs": 221, "steps_calculated": 153, "highest_rise_of_the_group's_centre_Å": 2.75, "drift_of_the_total_energy_%_of_the_kick": 2.6}, {"kick_eV": 14.82, "outcome": "the Hf turned back", "after_fs": 230, "steps_calculated": 155, "highest_rise_of_the_group's_centre_Å": 3.31, "drift_of_the_total_energy_%_of_the_kick": 2.5}, {"kick_eV": 15.64, "outcome": "HfO(OH)₂ hadn't come clear when the time ran out, though any bonds to the slab were stretched far or broken", "after_fs": 1014, "steps_calculated": 701, "highest_rise_of_the_group's_centre_Å": 4.9, "drift_of_the_total_energy_%_of_the_kick": 11.5}, {"kick_eV": 16.5, "outcome": "HfO(OH)₂ leaves", "after_fs": 363, "steps_calculated": 268, "highest_rise_of_the_group's_centre_Å": 5.53, "binding_that_remains_eV": 0.14, "spare_eV": 0.22, "drift_of_the_total_energy_%_of_the_kick": 4.0}, {"kick_eV": 20.82, "outcome": "HfO(OH)₃ comes clear, but would fall back", "after_fs": 307, "steps_calculated": 231, "highest_rise_of_the_group's_centre_Å": 6.72, "binding_that_remains_eV": 2.64, "spare_eV": -0.75, "drift_of_the_total_energy_%_of_the_kick": 3.5}, {"kick_eV": 21.96, "outcome": "HfO(OH)₃ leaves", "after_fs": 290, "steps_calculated": 220, "highest_rise_of_the_group's_centre_Å": 6.98, "kinetic_energy_along_the_normal_eV": 3.22, "binding_that_remains_eV": 1.65, "spare_eV": 1.3, "drift_of_the_total_energy_%_of_the_kick": 3.5}, {"kick_eV": 24.37, "outcome": "HfO(OH)₃ leaves", "after_fs": 259, "steps_calculated": 216, "highest_rise_of_the_group's_centre_Å": 7.2, "kinetic_energy_along_the_normal_eV": 5.41, "binding_that_remains_eV": 2.28, "spare_eV": 2.84, "gained_by_changes_of_spin_state_eV": 0.02, "drift_of_the_total_energy_%_of_the_kick": 3.2}, {"kick_eV": 28.14, "outcome": "HfO(OH)₃ leaves", "after_fs": 241, "steps_calculated": 216, "highest_rise_of_the_group's_centre_Å": 7.72, "kinetic_energy_along_the_normal_eV": 8.34, "binding_that_remains_eV": 2.23, "spare_eV": 5.8, "drift_of_the_total_energy_%_of_the_kick": 2.7}], "the_slowest_flight_that_left": {"about": "In r²SCAN, after the kick of 16.5 eV. The rise, the kinetic energy and the pull are along the normal, for the centre of mass of the kicked atoms with any ligands that hung on them, less any that have broken away. Their moment is that within the PAW spheres, which hold only part of it.", "columns": ["fs", "rise_Å", "kinetic_energy_eV", "the_cell's_potential_energy_eV", "pull_back_eV_per_Å", "moment_μB"], "rows": [[13.3, 0.53, 14.71, 1.68, 5.5, 0.0], [26.8, 1.01, 11.67, 4.08, 6.57, 0.0], [43.3, 1.53, 8.46, 5.87, 5.5, 0.0], [61.3, 2.01, 6.35, 7.82, 3.28, 0.0], [82.3, 2.5, 4.56, 9.42, 4.79, 0.0], [111.3, 3.02, 2.39, 11.01, 1.36, 0.0], [144.42, 3.51, 2.01, 12.59, 0.62, 0.0], [182.55, 4.0, 1.46, 12.24, -0.3, 0.0], [231.11, 4.5, 0.71, 12.14, 1.29, 0.0], [296.8, 5.01, 0.65, 12.39, -0.77, 0.0], [359.34, 5.51, 0.55, 12.69, 0.37, 0.0]], "hardest_pull_eV_per_Å": 6.59, "at_a_rise_of_Å": 0.96, "as_HfO(OH)₂_comes_clear": {"angle_from_the_normal_deg": 25, "kinetic_energy_of_its_sideways_motion_eV": 0.11, "kinetic_energy_of_its_rotation_and_vibration_eV": 1.71, "kinetic_energy_of_the_slab_eV": 2.22, "largest_move_of_an_atom_of_the_slab_Å": 2.5}}, "tests_of_the_method": {"The frozen removal energy in r²SCAN on a shifted 2×2 mesh": {"eV": 19.89, "difference_eV": 0.01, "difference_%": 0.0}}, "structure": {"about": "In Å, with atoms counted from 0.", "cell": [[11.045, 0.0, 0.0], [-0.301, 10.819, 0.0], [0.0, 0.0, 27.0]], "symbols": ["O", "O", "O", "Hf", "Hf", "O", "O", "O", "Hf", "O", "Hf", "Hf", "O", "O", "O", "O", "O", "Hf", "O", "Hf", "Hf", "O", "O", "Hf", "O", "O", "O", "O", "O", "Hf", "O", "O", "Hf", "O", "Hf", "Hf", "O", "Hf", "O", "O", "O", "O", "O", "O", "O", "O", "Hf", "Hf", "Hf", "O", "O", "Hf", "O", "O", "Hf", "O", "O", "O", "O", "Hf", "O", "Hf", "O", "Hf", "O", "O", "O", "O", "Hf", "O", "Hf", "O", "Hf", "Hf", "O", "O", "O", "O", "Hf", "O", "O", "O", "O", "Hf", "O", "H", "H", "O", "H", "H", "O", "H", "H", "O", "H", "H", "O", "H", "H", "O", "H", "H", "O", "H", "H"], "positions": [[4.261, 1.958, 4.916], [9.528, 8.735, 4.066], [10.165, 4.413, 4.75], [1.026, 4.792, 4.981], [-0.088, 9.996, 4.558], [4.146, 7.474, 2.655], [6.901, 8.256, 4.61], [1.971, 3.436, 3.627], [3.057, 7.979, 4.209], [5.046, 4.194, 6.951], [2.333, 1.742, 4.914], [5.618, 2.347, 6.356], [9.872, 0.572, 5.287], [7.57, 2.533, 5.751], [1.544, 9.102, 3.87], [0.983, 5.385, 6.872], [2.018, 6.307, 4.3], [8.725, 8.243, 5.782], [9.403, 6.454, 6.39], [8.717, 4.309, 6.109], [5.617, 9.168, 6.042], [10.53, 9.066, 6.431], [4.179, 6.117, 8.322], [4.028, 4.005, 8.752], [4.279, 2.08, 8.061], [5.564, 0.263, 6.567], [1.72, 0.124, 5.932], [3.958, 7.954, 6.117], [6.887, 7.56, 6.973], [8.797, 1.012, 6.78], [7.66, 9.826, 6.836], [9.74, 2.813, 7.216], [-0.152, 6.857, 7.828], [7.726, 4.499, 7.956], [0.732, 10.249, 7.7], [0.517, 3.438, 7.92], [1.548, 3.061, 6.13], [6.206, 5.764, 7.69], [1.466, 8.172, 7.661], [9.408, 8.091, 8.781], [9.954, 0.171, 8.254], [10.307, 5.039, 8.591], [6.846, 1.814, 8.203], [5.77, 4.236, 9.596], [5.192, 9.052, 8.168], [2.795, 10.173, 8.544], [5.153, 0.299, 8.627], [3.387, 7.977, 8.179], [7.381, 8.693, 8.742], [0.966, 1.477, 8.329], [3.898, 2.865, 11.307], [7.477, 3.124, 9.606], [-0.066, 3.154, 10.221], [0.39, 6.869, 9.908], [4.187, 4.673, 12.787], [6.747, 6.88, 9.457], [0.449, 9.91, 9.72], [4.417, 0.178, 10.513], [6.678, 10.451, 9.485], [10.787, 1.066, 9.98], [8.286, 4.692, 10.79], [10.226, 5.152, 10.57], [8.856, 1.723, 10.241], [2.246, 10.091, 10.745], [2.098, 3.849, 9.15], [6.565, 1.866, 11.082], [7.947, 8.76, 10.816], [3.008, 8.112, 10.232], [10.157, 8.594, 10.735], [5.874, 5.315, 11.825], [7.424, 6.687, 11.365], [5.036, 2.801, 13.597], [7.913, 0.132, 11.122], [4.931, 1.331, 12.071], [1.57, 1.229, 11.053], [9.622, 10.518, 11.365], [6.248, 10.711, 12.688], [0.747, 5.051, 11.799], [1.865, 3.332, 11.153], [9.459, 6.837, 11.59], [3.193, 5.2, 11.007], [3.119, 10.683, 12.685], [0.988, 8.615, 11.84], [1.926, 6.802, 11.365], [6.962, 5.309, 5.578], [6.879, 6.044, 4.958], [6.892, 8.544, 3.691], [1.034, 0.885, 3.479], [0.503, 1.544, 3.021], [2.618, 3.776, 3.006], [4.565, 9.685, 4.312], [4.377, 10.627, 4.22], [3.936, 6.808, 2.0], [2.951, 6.45, 13.151], [3.157, 6.906, 13.975], [2.525, 10.725, 13.445], [2.353, 3.603, 13.231], [1.68, 4.172, 13.633], [5.418, 2.799, 14.479], [6.665, 7.632, 12.945], [6.067, 7.137, 13.53], [5.792, 4.867, 10.906], [4.914, 5.529, 14.464], [5.641, 5.211, 15.007], [6.16, 9.786, 12.997]], "held_atoms": [0, 1, 2, 3, 4, 5, 6, 7, 8, 9, 10, 11, 12, 13, 14, 15, 16, 17, 18, 19, 20, 21, 24, 25, 26, 27, 28, 29, 30, 31, 32, 33, 34, 35, 36, 37, 38, 42, 44, 47, 84, 85, 86, 87, 88, 89, 90, 91, 92], "kicked_atoms": [70, 99, 100], "direction_of_the_kick": [0, 0, 1], "moves_of_over_0.2_Å_by_the_end_of_the_trial_at_16.5_eV": {"O 39": [0.17, -0.13, 0.06], "O 41": [0.2, 0.11, 0.23], "Hf 48": [0.0, -0.25, 0.08], "O 50": [0.09, 0.22, 0.05], "O 53": [-0.53, 0.12, 1.03], "O 55": [-0.21, -0.05, 0.02], "O 60": [0.21, -0.4, 0.28], "Hf 61": [-0.02, -0.13, 0.28], "O 62": [0.08, 0.06, -0.21], "O 66": [0.25, 0.26, -0.12], "Hf 68": [-0.01, 0.25, -0.01], "O 69": [2.75, 3.08, 4.56], "Hf 70": [0.21, 0.06, 5.59], "Hf 72": [0.08, 0.11, -0.22], "Hf 73": [0.15, 0.19, -0.05], "O 75": [0.18, 0.23, 0.08], "O 76": [0.09, 0.27, -0.05], "O 77": [0.04, -0.15, 0.16], "O 79": [-1.31, -1.54, 4.55], "O 80": [0.17, 0.29, 0.36], "O 81": [0.31, -0.01, 0.06], "O 82": [0.32, 0.16, 0.23], "Hf 83": [0.01, 0.15, 0.32], "O 93": [-0.16, 0.02, 0.44], "H 94": [-0.78, -0.17, 0.44], "H 95": [0.43, -0.16, 0.13], "H 98": [0.44, 0.22, -0.34], "O 99": [-0.6, -1.47, 4.9], "H 100": [-0.86, -1.27, 4.64], "H 101": [3.23, 4.36, 5.2], "O 102": [0.62, 0.61, -0.99], "H 103": [-0.14, 1.88, -1.64], "H 104": [0.0, 0.36, 0.1]}}, "run_times": ["r²SCAN relaxation in VASP (105 atoms): 706 s on 32 vCPUs (Intel Xeon).", "single point in VASP (r²SCAN), 9 runs (97 to 105 atoms): 151 to 978 s each on 32 vCPUs (AMD EPYC, Intel Xeon).", "single points of a free atom or molecule in VASP, in several spin states (r²SCAN), 6 runs (3 to 8 atoms): 57 to 527 s each on 16 vCPUs (AMD EPYC, Intel Xeon).", "a leg of a r²SCAN trajectory in VASP, 27 runs (105 atoms): 282 to 5,001 s each on 32 vCPUs (AMD EPYC, Intel Xeon).", "single points in VASP (r²SCAN, r²SCAN+rVV10, PBEsol, RPBE), 2 runs (102 to 105 atoms): 197 to 812 s each on 32 vCPUs (AMD EPYC, Intel Xeon).", "single points of a free atom or molecule in VASP, in several spin states (r²SCAN, r²SCAN+rVV10, PBEsol, RPBE) (3 atoms): 146 s on 16 vCPUs (AMD EPYC).", "r²SCAN single point in VASP, with Bader's charges by critic2 (105 atoms): 172 s on 32 vCPUs (AMD EPYC).", "single points in VASP (r²SCAN, HSE06), 2 runs (102 to 105 atoms): 701 to 2,494 s each on 32 vCPUs (AMD EPYC).", "single points of a free atom or molecule in VASP, in several spin states (r²SCAN, HSE06) (3 atoms): 163 s on 16 vCPUs (Intel Xeon)."]}